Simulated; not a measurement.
{"formula": "Cd0.25Mn0.75Se", "space_group": "F-43m", "property": "random alloy", "of": {"alloy": "Cd1-xMnxSe", "x": 0.75}, "method": {"name": "r²SCAN+rVV10 on a special quasirandom cell of 64 atoms, at 0 K and without the entropy of mixing; the gap is HSE06's without spin–orbit coupling, from that cell's highest filled level to its lowest empty one", "program": "The DFT code, and icet 4.0 for the arrangement", "known_error": "In our tests on eight chalcogenides of divalent manganese, HSE06 missed the measured gap by 0.3 eV on average, and was about 1 eV too narrow in the one oxide."}, "notes": ["The gap is that of one small arrangement, whose outermost levels may lie on a few atoms, so it can differ in a larger cell.", "The cell's spins were started in the antiferromagnetic order that was found for MnSe. No other start was tried, so a lower state may exist, and a real alloy's spins may be disordered. The mixing energy is taken from each end member's own lowest state, which for CdSe has no moments.", "Without a U, r²SCAN's gap in a compound with moments on an open d shell can be several times too narrow, or missing.", "r²SCAN+rVV10 can choose the wrong magnetic order for an end member, or give one to a crystal that really has none.", "The distances are means over each shared site's 4 nearest atoms.", "The formation energy is relative to hcp Cd, antiferromagnetic δ-Mn (lower in r²SCAN+rVV10 than its usual form) and trigonal Se."], "values": {"band_gap_eV": 2.71, "mixing_energy_meV_per_atom": 4.8, "interaction_parameter_eV_per_shared_site": 0.051, "formation_energy_eV_per_atom": -0.857, "net_spin_moment_μB_per_atom": 0.0, "mean_sizes_of_spin_moments_in_atomic_spheres_μB": {"Mn": 4.24}, "density_g_per_cm3": 4.83, "volume_Å3_per_atom": 25.48, "volume_above_vegards_law_percent": 0.1, "mean_nearest_neighbour_distances_Å": {"Cd–Se": 2.63, "Mn–Se": 2.52}}, "structure": {"cell": {"a": 5.885}, "sites": [[{"Cd": 0.25, "Mn": 0.75}, "4a", 0, 0, 0], ["Se", "4c", 0.25, 0.25, 0.25]], "relaxed_in": "r²SCAN+rVV10", "starting_structure": "one between the relaxed CdSe and MnSe, both begun in the structure of CdSe, which is a calculated one from the Materials Project"}, "ground_state": {"method": "r²SCAN+rVV10", "program": "dft", "energy_above_hull_meV_per_atom": 22}, "notes_on_the_results": {"notes": ["Among measured and predicted phases the hull is of MnSe (P6_3/mmc) and CdSe (P6_3mc), and lies 17 meV per atom below the end members in this structure, from which the mixing energy is taken.", "The search for the arrangement kept half of the Mn atoms on the sites of each direction of spin, as a random alloy has them on average.", "The structure is the supercell's average, in CdSe's symmetry, and the atoms lie up to 0.15 Å from its sites. A learned potential took the relaxation's first steps, and DFT finished it."]}, "run_times": {"this_property": ["r²SCAN+rVV10 single point, 14 runs: from 4 s (2 atoms, 9×9×9 k-mesh) to 25 s (8 atoms, 256 k-points, spin-polarised) on 4 vCPUs, summing to 2.1 min.", "r²SCAN+rVV10 single point (64 atoms, 36 k-points, spin-polarised): 4.7 min on 16 vCPUs (Intel Xeon).", "r²SCAN+rVV10 relaxation, 3 runs: from 4 s (2 atoms, 7×7×7 k-mesh, spin-polarised, 4 steps) to 15 s (4 atoms, 96 k-points, spin-polarised, 5 steps) on 4 vCPUs, summing to 24 s.", "r²SCAN+rVV10 relaxation, 2 runs (spin-polarised, 4 steps): 9 s (8 atoms, 75 k-points) and 2.5 min (64 atoms, 8 k-points) on 16 vCPUs.", "r²SCAN+rVV10 single point with band energies, 2 runs (2 atoms, 6×6×6 k-mesh): 4 s (bands at 45 k-points) and 4 s (bands at 2 k-points) on 4 vCPUs (Intel Xeon).", "r²SCAN+rVV10 single point with band energies, 4 runs (spin-polarised): from 9 s (8 atoms, 256 k-points, bands at 20 k-points) to 30 min (64 atoms, 36 k-points, bands at 61 k-points) on 16 vCPUs, summing to 37 min.", "The learned potential PET-OMat, first guess at the structure, which DFT may not use (2 atoms): 15 s on 4 vCPUs (AMD EPYC).", "The learned potential PET-OMat, relaxations of the shaken end members, with the choice of their supercell (64 atoms): 29 s on 4 vCPUs (AMD EPYC).", "icet and the learned potential PET-OMat, search for a special quasirandom structure, and its relaxation to start DFT from, 2 runs (64 atoms): 24 to 27 s each on 4 vCPUs (AMD EPYC).", "HSE06 single point with band energies (64 atoms, 2 k-points, bands at 1 k-point, spin-polarised): 5.1 min on 32 vCPUs (Intel Xeon).", "Together these used 15 vCPU-hours.", "Its runs, timed or not, include those on its pure end members."]}}